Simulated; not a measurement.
{"material": "amorphous SiO₂/largely crystalline HfO₂ with an oxide layer of 75% Tl and 25% Ti", "family": "dipole layers between amorphous silica and largely crystalline hafnia", "design": {"dopant": "Tl", "codopant": "Ti", "share": 25}, "added_cations_1e14_per_cm2": {"Ti": 1.81, "Tl": 5.44}, "method": "Learned potentials made this structure. NEP89 quenched the two films, and PET-MAD relaxed them, and then, with every mass set to 25 u, melted the middle of the stack at 5000 K, held it at 3200 K for 4.5 ps, cooled it to 1400 K in 9 ps and then to 100 K, and relaxed it. r²SCAN at 500 eV (PAW, Γ point, dipole correction) then relaxed it for up to 12 steps, towards 0.12 eV/Å. Atoms tagged 0 stayed where the potentials put them, and those tagged 2 moved as one body. The undoped stacks' and crystalline oxides' values were calculated beforehand in the DFT code, with the same PAW files. A threshold shift is the vacuum step of a blank, which is the same stack with a layer of HfO₂, less this stack's.", "check_against_measurements": "This method missed its check: for six elements, differences between mean shifts were 0.32 V off, where 0.25 was allowed and predicting no change gives 0.44. That supports a large change's direction, and not its size. The other quantities are unchecked. Measured with Ti alone, in other stacks: about +0.25 V for 1 nm of its oxide (Maeng et al., Applied Physics Letters 96, 082905, 2010). No measured shift was compared for Tl.", "limits": "There is no silicon channel, gate metal or fixed charge, and the layer was put at the interface by hand. The potentials have no explicit long-range electrostatics. PET-MAD's energies favour large dipoles more than r²SCAN's do, so it probably exaggerates differences between layers. The slab's free faces can set its gap. The melt's height is fixed by an assumed volume for each oxide, which the added thickness mostly repeats.", "note": "This is one small glass. Its step scatters from glass to glass by 0.6 to 1.2 V, depending on the layer, so only the mean of many is a prediction. A state's shares are as the DFT code divides it among the atoms, and another division would give other shares.", "zero_of_the_shifts": "The blank only adds HfO₂ to HfO₂, which should shift nothing, yet its vacuum step lies 0.26 ± 0.05 V from that of the stack with no layer, for an unknown cause. So the zero of these shifts is unsure by about that much, and those from the blank were mostly more negative than the measured ones.", "threshold_shift_of_all_cells_V": {"mean": -0.962, "standard_error": 0.072, "cells": 125, "mean_from_the_stack_with_no_layer": -0.69}, "r2SCAN": {"vacuum_step_hafnia_less_silica_eV": 0.741, "slab_gap_eV": 3.035, "highest_filled_state_shares": {"O": 0.63, "Si": 0.04, "Hf": 0.0, "Tl": 0.33, "Ti": 0.0}, "lowest_empty_state_shares": {"O": 0.45, "Si": 0.07, "Hf": 0.0, "Tl": 0.48, "Ti": 0.0}, "threshold_shift_V": -2.325, "largest_force_left_eV_per_angstrom": 0.094, "dopants": {"Ti": {"effective_coordination_number": 4.23, "oxygen_bond_angstrom": 1.886, "share_of_its_oxygens_on_Si": 0.1, "share_of_its_oxygens_on_Hf": 0.9}, "Tl": {"effective_coordination_number": 3.02, "oxygen_bond_angstrom": 2.61, "share_of_its_oxygens_on_Si": 0.59, "share_of_its_oxygens_on_Hf": 0.41}}, "Si_O_Si_bridges": 46, "oxygens_on_one_Si": 4, "O_O_bonds": 0}, "structure_from_the_learned_potentials": {"cell_angstrom": [10.5, 10.5, 29.0], "elements": "O O Si O O O O Si O O O Si O O O Si O Si Si O O O O O O O Si O Si Si O O O Si O O Si O Si O Si O O O O Si O O Si O Si O O O O Si O O Si O O Si Si O O Si Si O Si Si O O O Hf O Hf O Hf Hf Hf Hf Hf O O O O O Hf O O O O O O O Hf O Hf O Hf O Hf O O Hf O Hf O Hf O O O Hf O O O O Hf O O O O O Hf O Hf Hf O O O Hf O Hf O O O O Hf O Hf O O O O Tl O O Ti Tl Tl O Tl Tl O O O Tl O Ti", "tags": "011101100111100111110100110110010101000001100110000011000111101100001101111222121222221211121211222122211122121111222122121211211211111122222121111111111111111", "positions_angstrom": [[8.967, 6.445, 8.194], [10.104, 10.424, 12.665], [1.568, 3.579, 11.947], [5.065, 6.845, 9.681], [9.405, 0.626, 8.081], [8.423, 5.949, 12.502], [9.241, 4.762, 10.288], [9.169, 3.607, 6.326], [5.308, 5.463, 5.367], [5.56, 2.584, 13.104], [8.219, 8.653, 12.775], [7.519, 7.213, 13.106], [3.114, 7.663, 11.76], [7.286, 8.563, 7.958], [1.901, 3.538, 7.607], [0.877, 0.525, 11.833], [8.475, 10.352, 10.605], [2.061, 4.35, 8.998], [9.677, 10.318, 9.494], [2.807, 9.481, 9.681], [4.008, 9.13, 7.447], [3.673, 4.682, 9.135], [6.119, 5.39, 7.799], [0.86, 5.498, 8.868], [6.103, 7.183, 12.243], [7.564, 0.754, 12.876], [3.455, 10.267, 8.443], [7.952, 3.263, 12.084], [3.214, 9.135, 11.256], [6.698, 5.622, 6.248], [3.082, 10.198, 5.285], [0.471, 0.414, 10.231], [2.336, 0.606, 7.619], [8.566, 10.138, 12.251], [7.866, 4.524, 5.9], [1.044, 2.059, 12.262], [9.377, 0.523, 6.454], [7.292, 7.122, 5.892], [1.704, 3.716, 6.005], [3.676, 7.601, 5.152], [1.979, 0.696, 6.024], [2.162, 10.092, 12.113], [6.679, 5.091, 10.743], [3.804, 6.419, 7.331], [4.608, 0.813, 8.965], [3.935, 2.4, 12.875], [6.301, 1.59, 10.787], [8.884, 2.026, 6.001], [8.414, 7.812, 8.869], [9.402, 3.874, 7.911], [4.685, 5.792, 8.522], [0.396, 0.261, 5.876], [1.679, 3.539, 10.307], [3.802, 1.682, 11.402], [2.661, 4.949, 5.442], [9.754, 5.168, 8.816], [0.123, 4.007, 5.643], [0.676, 4.691, 12.612], [6.862, 2.078, 12.284], [3.107, 3.768, 12.569], [7.618, 7.466, 10.213], [7.172, 8.71, 6.324], [8.125, 4.749, 11.46], [4.765, 9.814, 11.238], [8.358, 9.813, 5.955], [4.127, 9.036, 5.831], [3.829, 6.07, 5.749], [2.122, 2.226, 5.448], [6.278, 6.686, 10.722], [4.877, 0.799, 10.611], [5.762, 9.239, 5.658], [9.726, 8.74, 9.072], [9.018, 4.588, 18.077], [7.454, 3.211, 18.604], [3.389, 1.77, 16.948], [3.875, 9.454, 22.314], [0.374, 5.573, 23.794], [2.122, 1.618, 23.417], [5.704, 0.541, 19.671], [7.371, 4.21, 22.324], [5.588, 5.703, 19.676], [2.124, 6.87, 23.422], [9.113, 5.621, 21.842], [7.375, 8.018, 23.848], [9.111, 0.37, 21.83], [0.373, 8.016, 23.844], [3.867, 9.66, 20.111], [0.373, 4.207, 22.319], [7.54, 9.743, 20.028], [3.934, 1.687, 19.641], [0.332, 9.821, 20.252], [5.626, 8.34, 22.033], [5.746, 4.353, 18.068], [2.122, 5.62, 21.838], [7.242, 8.894, 16.449], [3.558, 8.638, 18.171], [7.37, 2.765, 23.846], [7.372, 9.456, 22.314], [9.12, 3.094, 22.03], [9.201, 5.927, 19.711], [9.122, 8.34, 22.03], [0.372, 9.455, 22.315], [7.367, 0.323, 23.788], [7.388, 4.48, 20.185], [7.733, 8.546, 18.292], [7.387, 1.774, 20.057], [9.119, 1.62, 23.416], [5.621, 3.094, 22.032], [2.182, 0.571, 19.822], [5.624, 5.622, 21.84], [9.435, 9.95, 18.068], [8.27, 0.953, 15.676], [10.04, 0.929, 16.479], [6.112, 1.748, 17.866], [3.874, 0.32, 23.787], [2.124, 3.091, 22.027], [0.373, 2.764, 23.839], [9.22, 0.654, 19.761], [5.62, 0.371, 21.828], [3.873, 8.015, 23.844], [9.085, 2.005, 18.182], [2.123, 8.341, 22.03], [0.619, 1.804, 19.552], [5.624, 6.869, 23.426], [4.62, 7.02, 18.611], [3.979, 3.245, 18.354], [5.621, 1.616, 23.417], [0.268, 2.752, 16.43], [4.132, 4.342, 20.12], [0.365, 0.323, 23.786], [6.515, 0.258, 16.369], [1.874, 9.911, 18.316], [0.32, 3.456, 18.394], [7.31, 6.926, 19.441], [0.066, 4.431, 20.149], [2.204, 3.993, 18.061], [7.37, 5.574, 23.804], [9.122, 6.871, 23.426], [3.87, 2.763, 23.846], [3.873, 4.207, 22.321], [2.12, 0.368, 21.834], [5.643, 9.723, 18.162], [3.873, 5.573, 23.796], [0.186, 7.228, 20.125], [0.757, 7.016, 11.874], [5.066, 0.374, 15.157], [3.177, 1.716, 14.105], [3.225, 0.595, 15.645], [1.925, 4.164, 15.171], [4.947, 7.034, 15.19], [1.198, 0.166, 15.605], [1.41, 8.278, 15.268], [6.779, 2.532, 8.449], [3.485, 9.208, 16.254], [9.413, 7.385, 18.007], [7.27, 6.888, 14.626], [9.245, 5.833, 15.663], [1.842, 7.502, 17.957], [0.448, 8.344, 18.772]]}, "structure_after_r2SCAN": {"cell_angstrom": [10.5, 10.5, 29.0], "elements": "O O Si O O O O Si O O O Si O O O Si O Si Si O O O O O O O Si O Si Si O O O Si O O Si O Si O Si O O O O Si O O Si O Si O O O O Si O O Si O O Si Si O O Si Si O Si Si O O O Hf O Hf O Hf Hf Hf Hf Hf O O O O O Hf O O O O O O O Hf O Hf O Hf O Hf O O Hf O Hf O Hf O O O Hf O O O O Hf O O O O O Hf O Hf Hf O O O Hf O Hf O O O O Hf O Hf O O O O Tl O O Ti Tl Tl O Tl Tl O O O Tl O Ti", "tags": "011101100111100111110100110110010101000001100110000011000111101100001101111222121222221211121211222122211122121111222122121211211211111122222121111111111111111", "positions_angstrom": [[8.967, 6.445, 8.194], [10.123, 10.45, 12.661], [1.579, 3.591, 11.932], [5.08, 6.834, 9.685], [9.405, 0.626, 8.081], [8.397, 5.963, 12.558], [9.251, 4.821, 10.294], [9.169, 3.607, 6.326], [5.308, 5.463, 5.367], [5.644, 2.778, 12.971], [8.21, 8.69, 12.732], [7.517, 7.26, 13.139], [3.08, 7.628, 11.661], [7.286, 8.563, 7.958], [1.901, 3.538, 7.607], [0.9, 0.541, 11.83], [8.486, 10.4, 10.611], [2.051, 4.348, 9.006], [9.684, 10.333, 9.503], [2.784, 9.488, 9.66], [4.008, 9.13, 7.447], [3.664, 4.687, 9.126], [6.119, 5.39, 7.799], [0.86, 5.498, 8.868], [6.109, 7.189, 12.269], [7.589, 0.801, 12.9], [3.455, 10.267, 8.443], [8.049, 3.248, 11.997], [3.194, 9.117, 11.223], [6.698, 5.622, 6.248], [3.082, 10.198, 5.285], [0.48, 0.439, 10.229], [2.336, 0.606, 7.619], [8.581, 10.176, 12.255], [7.866, 4.524, 5.9], [1.122, 2.056, 12.288], [9.377, 0.523, 6.454], [7.292, 7.122, 5.892], [1.704, 3.716, 6.005], [3.676, 7.601, 5.152], [1.979, 0.696, 6.024], [2.172, 10.089, 12.097], [6.7, 5.096, 10.768], [3.804, 6.419, 7.331], [4.608, 0.813, 8.965], [4.024, 2.534, 12.822], [6.334, 1.548, 10.778], [8.884, 2.026, 6.001], [8.414, 7.812, 8.869], [9.402, 3.874, 7.911], [4.685, 5.792, 8.522], [0.396, 0.261, 5.876], [1.673, 3.498, 10.286], [3.856, 1.698, 11.419], [2.661, 4.949, 5.442], [9.754, 5.168, 8.816], [0.123, 4.007, 5.643], [0.657, 4.692, 12.555], [6.92, 2.117, 12.242], [3.132, 3.841, 12.478], [7.613, 7.472, 10.209], [7.172, 8.71, 6.324], [8.158, 4.782, 11.482], [4.745, 9.796, 11.219], [8.358, 9.813, 5.955], [4.127, 9.036, 5.831], [3.829, 6.07, 5.749], [2.122, 2.226, 5.448], [6.283, 6.688, 10.749], [4.892, 0.786, 10.616], [5.762, 9.239, 5.658], [9.718, 8.751, 9.09], [9.592, 5.31, 18.197], [8.036, 3.921, 18.737], [3.919, 2.506, 17.026], [4.473, 10.194, 22.474], [0.972, 6.313, 23.954], [2.72, 2.358, 23.577], [6.301, 1.272, 19.837], [7.969, 4.95, 22.484], [6.202, 6.393, 19.848], [2.722, 7.61, 23.582], [9.712, 6.36, 22.002], [7.974, 8.758, 24.008], [9.709, 1.11, 21.99], [0.971, 8.756, 24.004], [4.482, 10.393, 20.278], [0.971, 4.947, 22.479], [8.121, 10.477, 20.203], [4.511, 2.404, 19.744], [0.915, 10.552, 20.405], [6.224, 9.08, 22.193], [6.333, 5.072, 18.193], [2.72, 6.359, 21.998], [7.807, 9.482, 16.61], [4.168, 9.335, 18.402], [7.969, 3.505, 24.006], [7.971, 10.196, 22.474], [9.718, 3.834, 22.19], [9.795, 6.637, 19.874], [9.72, 9.08, 22.19], [0.97, 10.195, 22.475], [7.966, 1.063, 23.948], [7.984, 5.195, 20.326], [8.313, 9.255, 18.476], [7.968, 2.513, 20.213], [9.717, 2.359, 23.576], [6.22, 3.833, 22.192], [2.77, 1.302, 19.989], [6.223, 6.362, 22.0], [9.959, 10.682, 18.238], [8.779, 1.588, 15.816], [10.539, 1.587, 16.644], [6.704, 2.433, 18.004], [4.473, 1.06, 23.947], [2.723, 3.83, 22.187], [0.972, 3.503, 23.999], [9.799, 1.384, 19.93], [6.218, 1.11, 21.988], [4.472, 8.755, 24.004], [9.67, 2.727, 18.338], [2.722, 9.08, 22.19], [1.217, 2.524, 19.673], [6.223, 7.609, 23.586], [5.257, 7.718, 18.764], [4.556, 3.97, 18.481], [6.219, 2.356, 23.577], [0.824, 3.406, 16.556], [4.724, 5.05, 20.249], [0.963, 1.062, 23.947], [7.048, 0.882, 16.534], [2.498, 10.614, 18.503], [0.9, 4.171, 18.519], [7.91, 7.64, 19.611], [0.654, 5.145, 20.269], [2.783, 4.707, 18.143], [7.968, 6.313, 23.964], [9.72, 7.61, 23.586], [4.468, 3.502, 24.006], [4.471, 4.947, 22.481], [2.718, 1.108, 21.994], [6.268, 10.418, 18.343], [4.471, 6.312, 23.956], [0.776, 7.947, 20.34], [0.85, 7.077, 12.468], [5.588, 1.122, 15.355], [3.41, 1.906, 14.147], [3.751, 1.17, 15.861], [2.453, 4.563, 15.26], [5.322, 7.225, 15.87], [1.662, 0.701, 15.892], [1.972, 8.851, 15.549], [6.77, 2.561, 8.494], [4.094, 9.845, 16.471], [10.031, 8.102, 18.205], [7.363, 7.081, 14.697], [9.599, 6.687, 15.849], [2.473, 8.183, 18.217], [1.06, 9.038, 18.986]]}, "run_times": ["melt and quench of 2 cells with the learned potential PET-MAD, 64 runs (159 atoms): 1,997 to 5,311 s each on 4 vCPUs (AMD EPYC, Intel Xeon).", "r²SCAN relaxation, 125 runs (159 atoms): 112 to 1,273 s each on 16 vCPUs (AMD EPYC, Intel Xeon).", "HSE06 single point, 4 runs (159 atoms): 459 to 720 s each on 16 vCPUs (AMD EPYC)."]}